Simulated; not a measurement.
{"formula": "HoBe3As3", "space_group": "R-3", "property": "Bader charges", "method": {"name": "r²SCAN, with Bader's analysis of the density", "program": "our DFT code", "known_error": "In our tests on ten compounds of lanthanides with 4f in the core, our DFT code's charge on the lanthanide was 0.03 to 0.08 e higher than VASP's, and no other element's differed by more."}, "notes": ["A Bader charge is not an oxidation state: in a salt it's usually smaller, and in an alloy it also counts how the atoms share the space.", "Our own script averages the atoms' charges, and gives any maximum of the density on a bond between two like atoms of a non-metal or metalloid to those atoms.", "The remaining notes are on the crystal's structure and ground state.", "Ho is calculated as trivalent, with its 4f electrons held in the core, so their moment and levels are left out. Its PAW file is pslibrary's, regenerated with an added f projector that was set by agreement with VASP."], "caution": "The crystal's structure or ground state is in some doubt; see the notes after the results.", "values": {"mean_charges_e": {"Ho": 1.74, "Be": 1.57, "As": -2.16}, "mean_basin_volumes_Å3": {"Ho": 15.8, "Be": 2.7, "As": 33.4}}, "structure": {"cell": {"a": 6.609, "c": 19.672}, "sites": [["Ho", "6c", 0, 0, 0.1663], ["Be", "18f", 0.0007, 0.3302, 0.9579], ["As", "18f", 0.001, 0.3294, 0.4096]], "relaxed_in": "r²SCAN", "starting_structure": "a calculated one from the Alexandria database"}, "ground_state": {"method": "r²SCAN", "program": "our DFT code", "energy_above_hull_meV_per_atom": 0, "magnetic_order_without_4f_moments": "none"}, "notes_on_the_results": {"notes": ["The remaining notes are on the crystal's structure and ground state.", "In r²SCAN, a gap as narrow as this crystal's is often half the real one, or less."]}, "run_times": {"this_property": ["Our DFT code, r²SCAN single point with Bader charges (14 atoms, 196 k-points): 32 s on 4 vCPUs (Intel Xeon)."]}}